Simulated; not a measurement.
{"formula": "Ta3SiN", "space_group": "Cmcm", "property": "orbital make-up of the electronic states", "method": {"name": "r²SCAN, with Löwdin's projections of the states", "program": "our DFT code", "known_error": "In our tests on 61 crystals, our DFT code and VASP agreed within 0.05 eV on a centre and 1 point on a share nine times in ten, but another choice of orbitals often changes a share by 10 to 60% of itself, and typically moves a centre by 0.1 eV, or by 0.3 for an early metal's d and 0.7 for a metal's p."}, "notes": ["Our DFT code projects the states on free atoms' orbitals, made orthogonal by Löwdin's method, and our own script averages over energy, so counts and shares are approximate.", "A shell's centre is the mean energy of the middle 80% of its filled states, over all its element's atoms, and its marks are the means around their 10% and 90% points. Its count includes its share of the bonds, so a formally empty shell has one too.", "What a shell has below the lowest energy that is counted, as in the 2s bands of N, O and F, is left out, so its count can be short.", "Energies are from the Fermi level, and states are counted down to −12 eV. A shell may have gaps between its marks, so its centre is a mean and needn't be a level. Weight in a distant band can pull a mark far out, and the centre too.", "Densities of states are of both spins, and are converged to about 5%, except beside narrow peaks and in dips. Those at the Fermi level are averaged over about 0.1 eV, so beside a steep edge they take in its tail.", "The rest of the states lies in shells that aren't named, such as most elements' outer s, or in no orbital, as between the atoms. Most metals' empty p shells aren't projected on, so their neighbours' counts and shares take in part of that weight.", "These states are calculated without spin–orbit coupling, which would split Ta 5d."], "values": {"filled_shells": {"Ta 5d": {"electrons_per_atom": 3.9, "centre_eV": -3.44, "lower_mark_eV": -7.5, "upper_mark_eV": -0.7}, "Si 3p": {"electrons_per_atom": 2.9, "centre_eV": -4.47, "lower_mark_eV": -6.9, "upper_mark_eV": -2.3}, "N 2p": {"electrons_per_atom": 4.1, "centre_eV": -6.61, "lower_mark_eV": -8.0, "upper_mark_eV": -3.9}}, "states_at_the_fermi_level_per_eV_per_atom": 0.33, "mean_states_per_eV_per_atom_in_ranges_from_the_fermi_level": {"−1.5 to 0 eV": 0.35, "−0.3 to 0 eV": 0.37, "0 to 0.3 eV": 0.31, "0 to 1.5 eV": 0.49}, "shares_at_the_fermi_level_percent": {"Ta 5d": 81, "N 2p": 7, "Si 3p": 5, "the rest": 7}, "states_at_the_fermi_level_per_eV_per_atom_of_its_element": {"Ta 5d": 0.45, "Si 3p": 0.086, "N 2p": 0.11}}, "structure": {"cell": {"a": 3.314, "b": 10.337, "c": 8.103}, "sites": [["Ta", "4c", 0, 0.0583, 0.25], ["Ta", "8f", 0, 0.3612, 0.051], ["Si", "4c", 0, 0.7467, 0.25], ["N", "4a", 0, 0, 0]], "relaxed_in": "r²SCAN", "starting_structure": "a calculated one from the Alexandria database"}, "ground_state": {"method": "r²SCAN", "program": "our DFT code", "energy_above_hull_meV_per_atom": 84, "magnetic_order": "none"}, "notes_on_the_results": {"notes": ["Within 1.5 eV of the Fermi level the density of states, per eV and atom and averaged over about 0.1 eV, is highest (0.63) at +0.70 eV. Within 1.5 eV of the Fermi level it is lowest (0.27) at −1.35 eV."]}, "run_times": {"this_property": ["Our DFT code, r²SCAN single point with density of states (10 atoms, 605 k-points, 3,528-point k-mesh for the density of states): 28 s on 16 vCPUs (AMD EPYC)."]}}